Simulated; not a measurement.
{"formula": "FeTiAsO6", "space_group": "P-31c", "property": "band gap", "method": {"name": "HSE06, without phonons or spin–orbit coupling", "program": "dft", "known_error": "In our tests on 44 magnetic insulators of 3d metals, HSE06 missed the measured gap, mostly an edge of absorption, by 0.7 eV on average, and was usually too wide."}, "notes": ["HSE06's band edges were sought on its k-mesh, at points where the ground state's bands lie at or near their edges, and where its own levels pointed to a narrower gap. So a place that symmetry doesn't fix is usually taken from those bands, and is only rough.", "Excitations within a partly filled d shell can absorb light far below this gap.", "Coordinates of k are in the reciprocal axes of the conventional cell.", "The remaining notes are on the crystal's structure and ground state.", "r²SCAN+U can choose the wrong magnetic order, or give one to a crystal that really has none."], "structure": {"cell": {"a": 4.897, "c": 8.7}, "sites": [["Fe", "2b", 0, 0, 0], ["Ti", "2c", "1/3", "2/3", 0.25], ["As", "2d", "2/3", "1/3", 0.25], ["O", "12i", 0.0187, 0.3586, 0.633]], "relaxed_in": "r²SCAN+U (U = 2.5 eV on Fe and 1.4 eV on Ti)", "starting_structure": "a calculated one from the Alexandria database"}, "values": {"band_gap_eV": 3.19, "gap_type": "indirect", "valence_top_at": "near k = (0.12, 0, 0)", "conduction_bottom_at": "M", "least_direct_gap_eV": 3.26, "least_direct_gap_at": "L", "sizes_of_the_largest_moments_within_atomic_spheres_μB": {"Fe": 4.14}}, "ground_state": {"method": "r²SCAN+U", "program": "dft", "energy_above_hull_meV_per_atom": 70, "band_gap_eV": 2.21, "magnetic_order": "antiferromagnetic"}, "run_times": {"this_property": ["HSE06 single point with band energies (18 atoms, 48 k-points, bands at 4 k-points, spin-polarised): 49 s on 16 vCPUs (AMD EPYC)."]}}